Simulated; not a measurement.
{"formula": "La5PdAu2", "space_group": "Pbam", "property": "optical response and colour of a metal", "method": {"name": "r²SCAN", "program": "dft", "known_error": "In our tests on 21 metals, its reflectance near 633 nm missed the measured one by 4 percentage points in the median, but by 19 to 28 in copper, TiN and AuAl₂, and in an earlier test by 38 in VN."}, "notes": ["The spectrum is that of independent particles, without local fields or spin–orbit coupling. The free electrons' damping isn't calculated, but taken as 0.1 eV. The transitions between bands are smeared by 0.1 eV, and their lifetimes, which would smooth peaks and dips, are left out.", "A reflectance is a flat surface's at normal incidence, and the colour is that of its mirror reflection in daylight. They and ε are means over polarisations. The film is free-standing and has that mean ε, and the sunlight is AM1.5G. The sphere is far smaller than the wavelength, and a value for a range is a mean over photon energy.", "r²SCAN puts the filled d bands of Au too high, so any transitions from them begin too low, in a true metal by some tenths of an eV. r²SCAN misplaces the f levels of La, so the transitions from or to them are unreliable.", "The lowest plasmon is taken as the first energy at which ε₁ rises through zero with an ε₂ under 2, or under 5 if that zero is sharp. The strongest peak of energy loss can lie far higher. Over 8 eV ε₁ often grazes zero, so the plasmon can be many eV wide, and another zero could have counted. Its energy hasn't been tested against measurement."], "values": {"unscreened_plasma_energy_of_free_electrons_eV": 2.38, "least_unscreened_plasma_energy_over_polarisations_eV": 2.05, "polarisation_of_plasmon_and_onset": "along b", "lowest_plasmon_eV": 11.43, "interband_onset_eV": null, "reflectance_percent": {"450 nm": 52, "550 nm": 64, "633 nm": 66, "650 nm": 66}, "permittivity_at_633_nm": {"ε1": -10, "ε2": 16}, "interband_ε2": {"0.5 eV": 113, "0.75 eV": 65, "1 eV": 41, "1.25 eV": 28, "1.5 eV": 24, "2 eV": 15, "3 eV": 7.4, "5 eV": 6.2}, "plasmonic_quality_−ε1/ε2_at_633_nm": 0.64, "colour_CIELAB": {"L*": 84, "a*": -1, "b*": 10, "C*": 10}, "sunlight_absorbed_by_an_opaque_piece_percent": 35, "daylight_through_a_10_nm_film_percent": 33, "width_of_hyperbolic_range_eV": 0.0, "absorption_of_a_small_sphere_in_water_um2_per_um3": {"400 to 700 nm": 26, "700 to 1350 nm": 4.8}, "mean_interband_ε2_from_800_to_2500_nm": 49}, "structure": {"cell": {"a": 9.357, "b": 12.495, "c": 4.144}, "sites": [["La", "2a", 0, 0, 0], ["La", "4g", 0.1501, 0.2894, 0], ["La", "4h", 0.1859, 0.5805, 0.5], ["Pd", "2c", 0, 0.5, 0], ["Au", "4h", 0.0714, 0.821, 0.5]], "relaxed_in": "r²SCAN", "starting_structure": "a calculated one from the Alexandria database"}, "ground_state": {"method": "r²SCAN", "program": "dft", "energy_above_hull_meV_per_atom": 52, "magnetic_order": "none"}, "notes_on_the_results": {"notes": ["The free electrons' plasma energy is 2.38 eV (2.1 along a, 2.6 along b and 2.4 along c). The plasmon is given for light polarised along b, where the crystal conducts best. That polarisation's ε₁ first rises through zero at 0.28 eV, but with an ε₂ of 242 that is too damped to count as a plasmon. The lowest zero that is sharp, or has little loss, is the plasmon at 11.43 eV.", "Up to 8 eV, the mean ε₂ of the transitions between bands has a local peak of 7.1 at 4.5 eV. For light polarised along b, the ε₂ of the transitions between bands is already over 1 at 0.3 eV, the lowest energy that is looked at, so no onset is given. A clear window, in which it stays under 1 just above the plasmon, is looked for only where the plasmon lies under 5 eV.", "Between 0.5 and 5 eV, a small sphere of it in water absorbs with its most prominent peak at 3.32 eV, where its cross-section for each volume is 60 μm² per μm³ and ε is −2.1 + 5.5i for the polarisation that absorbs most. The sphere's plasmon needs ε₁ near −3.5 and a small ε₂.", "From 5.02 eV to 5.38 eV, ε₁ is negative for one polarisation and positive for another, and that is the widest of several such stretches. But to count as hyperbolic it has to be larger in size than ε₂ in both, and no such range is 0.05 eV wide. Within that stretch it comes nearest at 5.24 eV, where ε is 0.43 + 5.8i along a, −0.67 + 6.0i along b and −1.5 + 6.7i along c."]}, "run_times": {"this_property": ["r²SCAN single point with independent-particle optics (16 atoms, 144 k-points, 72-point k-mesh for the optics, 374 bands, k·p interpolation between the k-points): 2.3 min on 16 vCPUs (Intel Xeon)."]}}